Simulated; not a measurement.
{"formula": "PdGe14Si17", "space_group": "Pm", "property": "electric field gradients and quadrupole couplings", "method": {"name": "r²SCAN", "program": "our DFT code", "known_error": "In our tests on 74 crystals, 83 quadrupole couplings of various elements lay typically 10% from the measured ones, and within 25% four times in five, though small ones can be far off."}, "notes": ["The gradients are for atoms at rest. Vzz is the tensor's principal value of largest size. A coupling is the size of eQVzz/h, for the isotope's tabulated quadrupole moment Q (Stone, IAEA, INDC(NDS)-0833, 2021). A site's number counts its element's sites in the structure's order.", "The gradient at Pd is what is left of large parts that cancel. In our repeats of gradients over 0.3 × 10²¹ V/m² that passed our other checks, our DFT code's and VASP's sizes differed by over a quarter at 3 of 36 sites of Pd and 12 of 55 of Pt."], "caution": "Some of these results are doubtful; see the notes after them.", "structure": {"cell": {"a": 5.557, "b": 3.911, "c": 31.128, "beta": 90.86}, "sites": [["Pd", "1a", 0.0149, 0, 0.0057], ["Ge", "1a", -0.0265, 0, 0.1229], ["Ge", "1a", -0.0029, 0, 0.3761], ["Ge", "1a", 0.7415, 0, 0.311], ["Ge", "1a", 0.7634, 0, 0.5639], ["Ge", "1a", 1.029, 0, 0.8782], ["Ge", "1b", 0.2258, 0.5, 0.2472], ["Ge", "1b", 0.247, 0.5, 0.4989], ["Ge", "1b", 0.2683, 0.5, 0.7491], ["Ge", "1b", 0.2555, 0.5, 0.9935], ["Ge", "1b", 0.2905, 0.5, 0.8767], ["Ge", "1b", 0.4814, 0.5, 0.312], ["Ge", "1b", 0.5015, 0.5, 0.5639], ["Ge", "1b", 0.4746, 0.5, 0.0629], ["Ge", "1b", 0.5345, 0.5, 0.8123], ["Si", "1a", 0.0164, 0, 0.6276], ["Si", "1a", 0.7878, 0, 0.9431], ["Si", "1a", 0.7202, 0, 0.1857], ["Si", "1a", 0.7427, 0, 0.4382], ["Si", "1a", 0.7646, 0, 0.6884], ["Si", "1a", 0.7179, 0, 0.0594], ["Si", "1a", 0.7839, 0, 0.8133], ["Si", "1a", 1.0174, 0, 0.7505], ["Si", "1a", 0.9758, 0, 0.2469], ["Si", "1a", 0.9966, 0, 0.4995], ["Si", "1b", 0.259, 0.5, 0.627], ["Si", "1b", 0.2224, 0.5, 0.1246], ["Si", "1b", 0.247, 0.5, 0.376], ["Si", "1b", 0.4792, 0.5, 0.1851], ["Si", "1b", 0.5212, 0.5, 0.6872], ["Si", "1b", 0.5013, 0.5, 0.4371], ["Si", "1b", 0.55, 0.5, 0.9385]], "relaxed_in": "r²SCAN", "starting_structure": "a calculated one from the Open Quantum Materials Database"}, "values": {"sites": {"Pd": {"Vzz_1e21_V_per_m2": 13.6, "asymmetry": 0.61, "isotope": "105Pd", "quadrupole_coupling_size_MHz": 216, "highest_NQR_line_MHz": 61.0}, "Ge1": {"Vzz_1e21_V_per_m2": 2.66, "asymmetry": 0.11, "Vzz_axis": "at 79° to its shortest bond (to Si)", "isotope": "73Ge", "quadrupole_coupling_size_MHz": 12.6, "highest_NQR_line_MHz": 2.1}, "Ge2": {"Vzz_1e21_V_per_m2": 2.39, "asymmetry": 0.27, "Vzz_axis": "towards a neighbouring Ge", "isotope": "73Ge", "quadrupole_coupling_size_MHz": 11.3, "highest_NQR_line_MHz": 1.88}, "Ge3": {"Vzz_1e21_V_per_m2": 1.77, "asymmetry": 1.0, "isotope": "73Ge", "quadrupole_coupling_size_MHz": 8.37, "highest_NQR_line_MHz": 1.27}, "Ge4": {"Vzz_1e21_V_per_m2": -1.45, "asymmetry": 0.76, "Vzz_axis": "at 26° to its shortest bond (to Si)", "isotope": "73Ge", "quadrupole_coupling_size_MHz": 6.86, "highest_NQR_line_MHz": 1.09}, "Ge5": {"Vzz_1e21_V_per_m2": -0.23, "asymmetry": 0.88, "Vzz_axis": "towards a neighbouring Si", "isotope": "73Ge", "quadrupole_coupling_size_MHz": 1.1, "highest_NQR_line_MHz": 0.171}, "Ge6": {"Vzz_1e21_V_per_m2": 2.28, "asymmetry": 0.32, "Vzz_axis": "towards a neighbouring Ge", "isotope": "73Ge", "quadrupole_coupling_size_MHz": 10.8, "highest_NQR_line_MHz": 1.78}, "Ge7": {"Vzz_1e21_V_per_m2": 2.3, "asymmetry": 0.09, "Vzz_axis": "towards a neighbouring Ge", "isotope": "73Ge", "quadrupole_coupling_size_MHz": 10.9, "highest_NQR_line_MHz": 1.81}, "Ge8": {"Vzz_1e21_V_per_m2": 2.13, "asymmetry": 0.04, "Vzz_axis": "towards a neighbouring Ge", "isotope": "73Ge", "quadrupole_coupling_size_MHz": 10.1, "highest_NQR_line_MHz": 1.68}, "Ge9": {"Vzz_1e21_V_per_m2": -5.6, "asymmetry": 0.21, "Vzz_axis": "towards a neighbouring Si", "isotope": "73Ge", "quadrupole_coupling_size_MHz": 26.5, "highest_NQR_line_MHz": 4.41}, "Ge10": {"Vzz_1e21_V_per_m2": -1.83, "asymmetry": 0.58, "Vzz_axis": "towards a neighbouring Si", "isotope": "73Ge", "quadrupole_coupling_size_MHz": 8.67, "highest_NQR_line_MHz": 1.4}, "Ge11": {"Vzz_1e21_V_per_m2": -1.82, "asymmetry": 0.63, "Vzz_axis": "towards a neighbouring Si", "isotope": "73Ge", "quadrupole_coupling_size_MHz": 8.6, "highest_NQR_line_MHz": 1.39}, "Ge12": {"Vzz_1e21_V_per_m2": -1.89, "asymmetry": 0.42, "Vzz_axis": "towards a neighbouring Si", "isotope": "73Ge", "quadrupole_coupling_size_MHz": 8.96, "highest_NQR_line_MHz": 1.47}, "Ge13": {"Vzz_1e21_V_per_m2": 3.16, "asymmetry": 0.98, "isotope": "73Ge", "quadrupole_coupling_size_MHz": 15.0, "highest_NQR_line_MHz": 2.29}, "Ge14": {"Vzz_1e21_V_per_m2": -2.36, "asymmetry": 0.91, "Vzz_axis": "along b", "isotope": "73Ge", "quadrupole_coupling_size_MHz": 11.2, "highest_NQR_line_MHz": 1.73}, "Si1": {"Vzz_1e21_V_per_m2": 0.77, "asymmetry": 0.13}, "Si2": {"Vzz_1e21_V_per_m2": -1.79, "asymmetry": 0.33}, "Si3": {"Vzz_1e21_V_per_m2": 1.29, "asymmetry": 0.09}, "Si4": {"Vzz_1e21_V_per_m2": 0.85, "asymmetry": 0.36}, "Si5": {"Vzz_1e21_V_per_m2": 0.1, "asymmetry": 0.72}, "Si6": {"Vzz_1e21_V_per_m2": 1.62, "asymmetry": 0.47}, "Si7": {"Vzz_1e21_V_per_m2": -0.58, "asymmetry": 0.63}, "Si8": {"Vzz_1e21_V_per_m2": -0.63, "asymmetry": 0.99}, "Si9": {"Vzz_1e21_V_per_m2": -0.87, "asymmetry": 0.29}, "Si10": {"Vzz_1e21_V_per_m2": -0.83, "asymmetry": 0.15}, "Si11": {"Vzz_1e21_V_per_m2": 0.65, "asymmetry": 0.61}, "Si12": {"Vzz_1e21_V_per_m2": -0.95, "asymmetry": 0.77}, "Si13": {"Vzz_1e21_V_per_m2": -0.82, "asymmetry": 0.03}, "Si14": {"Vzz_1e21_V_per_m2": 1.0, "asymmetry": 0.51}, "Si15": {"Vzz_1e21_V_per_m2": 0.76, "asymmetry": 0.74}, "Si16": {"Vzz_1e21_V_per_m2": 0.84, "asymmetry": 0.5}, "Si17": {"Vzz_1e21_V_per_m2": -1.2, "asymmetry": 0.65}}}, "ground_state": {"method": "r²SCAN", "program": "our DFT code", "energy_above_hull_meV_per_atom": 62, "magnetic_order": "none"}, "notes_on_the_results": {"notes": ["At Ge5, a coarser mesh of k-points changes the gradient by 6%.", "By Löwdin's projections, Ge1's p orbital along the axis of Vzz holds 0.92 electrons, and the two across it 0.94 each on average; Ge13's p orbital along the axis of Vzz holds 0.92 electrons, and the two across it 0.94 each on average; Ge9's p orbital along the axis of Vzz holds 0.95 electrons, and the two across it 0.90 each on average. These counts move charge from anions to cations, so they compare only between sites with like neighbours, and to about 0.03 electron. In our tests an imbalance of under 0.2 electron followed the gradient poorly.", "At Pd, Si1, Si2, Si3, Si4, Si5, Si6, Si7, Si8, Si9, Si10, Si11, Si12, Si13, Si14, Si15, Si16 and Si17, a coarser mesh of k-points may change the gradient by up to a quarter, or by 0.04 × 10²¹ V/m² where it is small.", "Where the asymmetry is near 1, Vzz's sign and axis say little."]}, "run_times": {"this_property": ["Our DFT code, r²SCAN single point with electric field gradients, 2 runs (32 atoms): 51 s (160 k-points) and 56 s (80 k-points) on 16 vCPUs.", "Our DFT code, r²SCAN single point (32 atoms, 140 k-points): 67 s on 16 vCPUs (AMD EPYC).", "Together these used 46 vCPU-minutes."]}}